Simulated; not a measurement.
{"formula": "Ba5Si2N6", "space_group": "C2/c", "property": "Bader charges", "method": {"name": "r²SCAN, with Bader's analysis of the density", "program": "our DFT code", "known_error": "In our tests on over 100 crystals, our DFT code's and VASP's mean charges of an element differed by 0.01 e in the median, and by about 0.3 e at most, in perchlorates, where our DFT code's match a calculation with all the electrons."}, "notes": ["Sites are numbered by element in the order of the structure's list, and are given only where an element's atoms differ by 0.05 e or more.", "A Bader charge is not an oxidation state: in a salt it's usually smaller, and in an alloy it also counts how the atoms share the space.", "Our own script averages the atoms' charges, and gives any maximum of the density on a bond between two like atoms of a non-metal or metalloid to those atoms.", "The remaining notes are on the crystal's structure and ground state.", "The gap in r²SCAN is typically 20 to 30% too narrow, by our tests."], "caution": "The crystal's structure or ground state is in some doubt; see the notes after the results.", "values": {"mean_charges_e": {"Ba": 1.37, "Si": 3.05, "N": -2.16}, "charges_of_unlike_sites_e": {"Ba1": 1.37, "Ba2": 1.41, "Ba3": 1.34, "N1": -2.11, "N2": -2.1, "N3": -2.26}, "mean_basin_volumes_Å3": {"Ba": 26.0, "Si": 3.8, "N": 18.8}}, "structure": {"cell": {"a": 10.442, "b": 6.894, "c": 14.127, "beta": 100.12}, "sites": [["Ba", "4e", 0, 0.1039, 0.25], ["Ba", "8f", 0.057, 0.2348, 0.9929], ["Ba", "8f", 0.1556, 0.4372, 0.7114], ["Si", "8f", 0.226, 0.3561, 0.4268], ["N", "8f", 0.0711, 0.4342, 0.3755], ["N", "8f", 0.1549, 0.0708, 0.6408], ["N", "8f", 0.2244, 0.0926, 0.4475]], "relaxed_in": "r²SCAN", "starting_structure": "a calculated one from the Alexandria database"}, "ground_state": {"method": "r²SCAN", "program": "our DFT code", "energy_above_hull_meV_per_atom": 7, "magnetic_order": "none"}, "notes_on_the_results": {"notes": ["The remaining notes are on the crystal's structure and ground state.", "Another structure of this formula, a measured one (COD 1005021) in space group P2_12_12_1, lies 6 meV per atom below the crystal."]}, "run_times": {"this_property": ["Our DFT code, r²SCAN single point with Bader charges (26 atoms, 100 k-points): 26 s on 16 vCPUs (Intel Xeon)."]}}